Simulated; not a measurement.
{"step": "H2* + I* → HI* + H*", "face": "TaSi₂(10-12)", "about": "Part of a network of reactions for the thermal atomic layer deposition of TaSi2 on itself. The slab was cut from the crystal at rev-vdW-DF2's lattice (a = 4.800, c = 6.586 Å), and is 7.6 Å thick, with its lowest 52% of atoms held and Si outermost. In rev-vdW-DF2 it had the lowest surface energy of 24 endings of 6 low-index faces that aren't polar, each in its smallest cell, at chemical potentials midway between those of the film's equilibria with its two neighbouring solids. In rev-vdW-DF2's tests of this slab with Cl, CO and an adatom, a finer k-mesh than the energies' moved an energy of adsorption by up to 0.009 eV (0.6%), a wider cell (where the site was the same) by 0.01 eV (0.7%), and more held layers by 0.06 eV (3.8%), where the percentages are of those energies' mean size.", "method": "Plane-wave PAW DFT in our DFT code. rev-vdW-DF2 made the structures and vibrations, from starts that learned potentials proposed, and r²SCAN+rVV10, optB88-vdW and RPBE are single points on those structures. optB88-vdW is close kin to rev-vdW-DF2, so their agreement shows little, and RPBE has no dispersion, so it binds large fragments too weakly. A star marks what is adsorbed. Each fragment is alone in its cell on a clean face, where a film that grows is crowded and rough. Energies are electronic, with no zero-point energy unless they say so. The slab is Ta27Si60, with its lowest 45 atoms held, in a cell of 1.53 nm² by 25 Å, with a dipole correction. Its k-mesh is 2×2 shifted for structures and 3×3 shifted for energies, which are extrapolated from a Gaussian smearing of 0.2 eV. Each energy had a search for lower electronic states. rev-vdW-DF2's also tested for a magnet, and the other methods have spin only where it found one. Wavenumbers are with the slab held still, so by the reduced mass the stretch of a bond to one of its atoms is too low, by up to about half where that atom is much the lighter. Reactants and products are each at their lowest found, and apart, from runs that aren't among those timed here. For a metal complex that any cycle doses, a whole silane, H2, O2, O3 and N2O, that is only among the forms in which it lands from the gas. Atoms count as bonded within 1.22 times the sum of their covalent radii plus 0.1 Å, and hollows of different stacking aren't told apart.", "search": "The learned potential PET-MAD began 18 scans and 40 guesses with the bonds half made, and refined the lowest, which it also tried at 24 other places. Another learned potential climbed from 32 copies of the lowest tops. DFT tried 4 of the lowest paths, and a lower one may exist. Moves between sites and conformers are taken to be faster than the step. One calculator jumped between all these structures, which is the likely cause of any warning on its trajectory's energy.", "known_errors": ["Against 15 barriers of small molecules on Ru, Rh, Ir and NiAl, derived from measurements (three are those of functionals that match molecular beams, one of them RPBE), the mean absolute error was 0.41 eV (46% of the mean size) in rev-vdW-DF2, 0.50 (55%) in r²SCAN+rVV10, 0.35 (39%) in optB88-vdW and 0.16 (18%) in RPBE. On average rev-vdW-DF2 put the 7 from the gas 0.56 eV (77%) too low, the 5 splittings on the surface 0.29 eV (31%) too low and the 3 recombinations 0.28 eV (22%) too high. In rev-vdW-DF2, 29 differences between them of over 0.2 eV (0.87 on average) were 58% off, and 86% had the right sign. So rev-vdW-DF2 missed our pass mark (0.2 eV and 25%, with differences under 50% off and 85% right in sign). RPBE met it. Trends between faces are barely tested. No measured case had a halogen, a precursor or a large ligand, or was on Mo or a silicide.", "A random 162 steps were searched again on PET-MAD alone, about three times as hard and from another seed. In rev-vdW-DF2 its top was over 0.1 eV lower (about 14% of a typical barrier) in 24, and that much higher in 11. Only 10 of the lower ones were converged saddles that lead to the products, and those were at most 0.5 eV lower.", "As a test of the program alone, VASP made r²SCAN+rVV10 single points on the same structures for 1099 steps of smaller fragments without spin. Its barriers differed from our DFT code's by a mean 0.004 eV (0.6% of their mean size), and by at most 0.03."], "outcome": "The top is a saddle that was converged on DFT's forces, with a negative curvature along its mode. DFT relaxations from its two sides gave the structures before and after it. Those could stop at 0.05 eV/Å, so either may be a shelf and no true minimum.", "top_above_the_reactants_eV": {"rev-vdW-DF2": 1.35, "r²SCAN+rVV10": 1.34, "optB88-vdW": 1.38, "RPBE": 1.32, "range": "0.06 eV, 4% of their mean size (0.04 eV without RPBE)"}, "reaction_energy_eV": {"rev-vdW-DF2": 1.01, "r²SCAN+rVV10": 0.98, "optB88-vdW": 1.04, "RPBE": 0.81, "range": "0.23 eV, 24% of their mean size (0.06 eV without RPBE)", "signs": "agree"}, "rates": {"about": "By transition-state theory, at kT/h over the highest in free energy of the top and the two sides, with no tunnelling, diffusion or count of equivalent paths. Where two fragments meet, a constant is per site, and is to be multiplied by both coverages. The adsorbate's atoms vibrate harmonically on a rigid slab, with imaginary modes and those under 50 cm⁻¹ raised to that, which understates the entropy of what is loosely bound.", "°C": [200, 300, 400], "forward": {"rev-vdW-DF2_zero_point_change_to_the_top_eV": 0.01, "rev-vdW-DF2_prefactor_over_the_top_at_300_°C_per_s": "2.4e+10", "log10_rate_constant_per_s": {"rev-vdW-DF2": [-3.8, -1.5, 0.2], "r²SCAN+rVV10": [-3.8, -1.4, 0.2], "optB88-vdW": [-4.3, -1.8, -0.1], "RPBE": [-3.6, -1.3, 0.3], "range": [0.7, 0.5, 0.4], "range_without_RPBE": [0.5, 0.4, 0.3]}}, "backward": {"rev-vdW-DF2_zero_point_change_to_the_top_eV": 0.0, "rev-vdW-DF2_prefactor_over_the_top_at_300_°C_per_s": "4.0e+12", "log10_rate_constant_per_s": {"rev-vdW-DF2": [9.1, 9.7, 10.2], "r²SCAN+rVV10": [8.8, 9.5, 10.0], "optB88-vdW": [8.9, 9.6, 10.1], "RPBE": [7.2, 8.2, 8.9], "range": [1.9, 1.5, 1.3], "range_without_RPBE": [0.3, 0.2, 0.2]}}}, "in_rev-vdW-DF2": {"apart": {"H2*": "no bond to the slab", "I*": "I to 1 Si and 2 Ta", "H*": "H to 1 Si and 1 Ta", "HI*": "no bond to the slab"}, "along_the_path": {"before": {"eV_against_the_top_on_the_structures_mesh": -0.93, "parting_H1–H2_Å": 0.75, "forming_H2–I3_Å": 3.86, "bonded": "I to 1 Si and 1 Ta"}, "top": {"eV_against_the_top_on_the_structures_mesh": 0.0, "parting_H1–H2_Å": 1.48, "forming_H2–I3_Å": 1.71, "bonded": "H to 1 Si; I to 1 Ta"}, "after": {"eV_against_the_top_on_the_structures_mesh": -0.07, "parting_H1–H2_Å": 2.62, "forming_H2–I3_Å": 1.68, "bonded": "H to 1 Si; I to 1 Si and 1 Ta"}}, "at_the_top": {"bonds_to_the_slab_Å": {"H1–Si(s)": [1.54], "I3–Ta(s)": [3.02]}, "own_bonds_Å": {"H2–I3": 1.71}, "bader_charge_e": -0.61, "bader_charges_e": {"H1": -0.58, "H2": -0.02, "I3": -0.02}, "work_function_eV": {"clean": 4.94, "with_it": 4.71}, "d_band_centre_of_the_bonded_atoms_when_clean_eV": 0.61, "largest_move_of_a_slab_atom_Å": 0.18, "wavenumbers_cm-1": "324i 31 71 77 346 525 722 1463 1830", "structure_Å": "H1 0.00 0.00 1.17; H2 -0.53 -0.99 2.13; I3 -1.51 -2.35 1.81; Si(s) 0.12 0.13 -0.36; Ta(s) -0.84 -2.49 -1.14"}}, "notes_on_the_results": {"doubts": ["I* moves an atom of the slab by 1.39 Å, so it doesn't simply lie on the face as that was cut."]}, "run_times": ["a search for a fragment's poses with the learned potential PET-MAD (89 atoms): 155 s on 16 vCPUs (AMD EPYC).", "a search for a step's saddles with the learned potential PET-MAD (90 atoms): 1,102 s on 16 vCPUs (Intel Xeon).", "rev-vdW-DF2 search for a saddle and its ends in our DFT code, with the learned potential PET-MAD choosing the steps, 2 runs (90 atoms): 930 to 983 s each on 16 vCPUs (AMD EPYC).", "rev-vdW-DF2 relaxation of a slab in our DFT code (87 atoms): 36 s on 16 vCPUs (AMD EPYC).", "rev-vdW-DF2 single point on a slab in our DFT code, with a search for lower electronic states, 3 runs (87 to 90 atoms): 24 to 381 s each on 16 vCPUs (AMD EPYC).", "r²SCAN+rVV10 single point on a slab in our DFT code, with a search for lower electronic states, 2 runs (87 to 90 atoms): 135 to 269 s each on 16 vCPUs (AMD EPYC).", "optB88-vdW single point on a slab in our DFT code, with a search for lower electronic states, 2 runs (87 to 90 atoms): 43 to 76 s each on 16 vCPUs (AMD EPYC).", "RPBE single point on a slab in our DFT code, with a search for lower electronic states, 2 runs (87 to 90 atoms): 48 to 70 s each on 16 vCPUs (AMD EPYC, Intel Xeon).", "searches for saddles and their ends with a learned potential, and not DFT (90 atoms): 12 s on one shared H100.", "rev-vdW-DF2 force constants of an adsorbate by finite differences in our DFT code (90 atoms): 449 s on 16 vCPUs (AMD EPYC)."]}